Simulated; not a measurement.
{"formula": "ZnInGaSe3S", "space_group": "P1", "property": "Seebeck coefficient against doping and temperature", "of": {"carriers": "electrons"}, "method": {"name": "Boltzmann equation at a constant relaxation time, on r²SCAN's bands with spin–orbit coupling and without rVV10", "program": "The DFT code and BoltzTraP2 26.3.1", "known_error": "In our only tests with gaps over 1 eV in r²SCAN, on three oxides and TiCoSb, whose gaps reach 2.2 eV, it fell short of all 14 measured coefficients, typically by a third."}, "notes": ["BoltzTraP2 interpolated the bands from 556 k-points that symmetry leaves distinct, and misses further points near the edges by about 1 meV.", "Each mass is that of one parabolic band with as many electrons and the same conductivity or Seebeck coefficient.", "The values without an axis are for grains of all orientations side by side. In so low a symmetry the axes are the conductivity's principal ones, which are found anew at each doping and temperature.", "While one sign of carrier conducts, the coefficient depends on how the relaxation time changes with energy, and not on its length. The second set of values has scattering in proportion to the density of states, which in doped crystals missed measurements by more, nearly always falling short, and sometimes had the wrong sign.", "Doping only moves the Fermi level in the static crystal's bands, which is crude at 10²¹ per cm³. Phonon drag and polarons are left out, and whether the crystal can be so doped or so heated isn't calculated.", "The remaining notes are on the crystal's structure and ground state.", "The gap in r²SCAN+rVV10 is typically 20 to 30% too narrow, by our tests."], "caution": "Some of these results are doubtful; see the notes after them.", "structure": {"cell": {"a": 5.647, "b": 5.648, "c": 6.715, "alpha": 65.14, "beta": 65.15, "gamma": 89.31}, "sites": [["Zn", "1a", 0, 0, 0], ["In", "1a", 0.5076, 0.4884, 0.004], ["Ga", "1a", 0.7571, 0.2443, 0.5103], ["Se", "1a", 0.1151, 0.0817, 0.2824], ["Se", "1a", 0.3762, 0.8862, 0.725], ["Se", "1a", 0.6166, 0.6255, 0.2828], ["S", "1a", 0.8935, 0.3619, 0.739]], "relaxed_in": "r²SCAN+rVV10", "starting_structure": "a calculated one from the Open Quantum Materials Database"}, "values": {"net_doping_per_cm3": [1e+18, 1e+19, 1e+20, 1e+21], "seebeck_coefficient_microvolt_per_K": {"300 K": [-280, -111, -30, null], "600 K": [-371, -186, -62, null], "900 K": [-429, -239, -96, null]}, "seebeck_coefficient_with_scattering_by_density_of_states_microvolt_per_K": {"300 K": [-229, -73, -9, null], "600 K": [-315, -133, -18, null], "900 K": [-366, -177, -31, null]}, "seebeck_coefficient_by_axis_microvolt_per_K": {"best conducting": {"300 K": [-280, -112, -30, null], "600 K": [-371, -186, -61, null], "900 K": [-429, -238, -96, null]}, "second": {"300 K": [-280, -112, -30, null], "600 K": [-372, -186, -62, null], "900 K": [-430, -239, -98, null]}, "third": {"300 K": [-280, -111, -30, null], "600 K": [-371, -185, -61, null], "900 K": [-428, -238, -94, null]}}, "conductivity_over_relaxation_time_1e18_per_ohm_m_s": {"300 K": [0.14, 1.4, 10, null], "600 K": [0.13, 1.3, 10, null], "900 K": [0.12, 1.2, 9.5, null]}, "conductivity_over_relaxation_time_by_axis_1e18_per_ohm_m_s": {"best conducting": {"300 K": [0.16, 1.6, 12, null], "600 K": [0.15, 1.5, 11, null], "900 K": [0.14, 1.3, 11, null]}, "second": {"300 K": [0.16, 1.5, 11, null], "600 K": [0.15, 1.4, 11, null], "900 K": [0.13, 1.3, 10, null]}, "third": {"300 K": [0.11, 1.1, 7.9, null], "600 K": [0.1, 1.0, 7.7, null], "900 K": [0.095, 0.92, 7.3, null]}}, "fermi_level_above_the_conduction_band_bottom_eV": {"300 K": [-0.01, 0.08, 0.34, null], "600 K": [-0.09, 0.05, 0.33, null], "900 K": [-0.19, 0.0, 0.31, null]}, "conductivity_mass_in_electron_masses": {"300 K": [0.2, 0.21, 0.28, null], "600 K": [0.21, 0.22, 0.28, null], "900 K": [0.23, 0.24, 0.3, null]}, "seebeck_mass_in_electron_masses": {"300 K": [0.19, 0.19, 0.22, null], "600 K": [0.19, 0.2, 0.23, null], "900 K": [0.2, 0.21, 0.25, null]}, "highest_power_factor_over_relaxation_time_1e10_W_per_m_K2_s": {"300 K": 1.7, "600 K": 4.7, "900 K": 11}, "doping_at_that_power_factor_per_cm3": {"300 K": 7e+18, "600 K": 2e+19, "900 K": 2e+20}, "seebeck_coefficient_at_that_power_factor_microvolt_per_K": {"300 K": -138, "600 K": -136, "900 K": -77}, "with_a_coefficient_of_at_least_100_microvolt_per_K": {"highest_power_factor_over_relaxation_time_1e10_W_per_m_K2_s": {"900 K": 8.8}, "doping_at_that_power_factor_per_cm3": {"900 K": 9e+19}, "seebeck_coefficient_at_that_power_factor_microvolt_per_K": {"900 K": -101}}, "gap_of_these_bands_eV": 1.84}, "ground_state": {"method": "r²SCAN+rVV10", "program": "dft", "energy_above_hull_meV_per_atom": 12, "magnetic_order": "none"}, "notes_on_the_results": {"notes": ["The bands have a gap of 1.84 eV, against a gap of 1.94 eV without spin–orbit coupling.", "Within 0.3 eV of their bottom, the conduction bands have minima at Γ (one valley).", "A null Seebeck coefficient at one doping is where the Fermi level would lie over 0.5 eV beyond the gap, which wasn't calculated.", "The highest power factor is sought among the dopings of 10¹⁷ to 10²¹ per cm³ that give the coefficient the carriers' own sign, and leave the Fermi level within 0.5 eV of the gap. At 900 K it is still rising at one of those limits. At 900 K its coefficient is under 100 μV/K in size, so the carriers' own conduction of heat would leave a poor thermoelectric."]}, "run_times": {"this_property": ["r²SCAN single point (7 atoms, 4×4×4 k-mesh): 14 s on 4 vCPUs (AMD EPYC).", "r²SCAN single point (7 atoms, 294 k-points): 14 s on 16 vCPUs (AMD EPYC).", "r²SCAN single point with band energies (7 atoms, 4×4×4 k-mesh, bands at 202 k-points): 14 s on 16 vCPUs (AMD EPYC).", "r²SCAN single point with band energies (7 atoms, 4×4×4 k-mesh, bands at 7 k-points): 14 s on 4 vCPUs (AMD EPYC).", "r²SCAN+SOC single point with band energies, 3 runs (7 atoms, 4×4×4 k-mesh): from 32 s (bands at 148 k-points) to 68 s (bands at 261 k-points) on 16 vCPUs (AMD EPYC), summing to 2.2 min.", "BoltzTraP2, band interpolation and Boltzmann transport (7 atoms, 12 bands, 556 irreducible k-points): 11 s on 4 vCPUs (Intel Xeon).", "BoltzTraP2, band interpolation and search for valleys (7 atoms, 12 bands, 556 irreducible k-points): 8 s on 4 vCPUs (Intel Xeon).", "Together these used 46 vCPU-minutes."]}}